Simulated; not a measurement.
{"formula": "Ca2ZnAsP", "space_group": "P2_1/m", "property": "refractive index and optical absorption", "method": {"name": "r²SCAN by independent particles, moved to HSE06's gap, without excitons, local fields, phonons or spin–orbit coupling", "program": "dft", "known_error": "In our tests on 54 crystals with direct gaps over 1.2 eV, it missed the refractive index measured below the gap by 3% on average, while Abbe numbers were about a quarter too high, and absorption near the edge was often only half the measured."}, "notes": ["The onsets share the error of HSE06's gap. In our tests on 150 semiconductors to which it gave 1 to 4 eV, HSE06 missed the measured gap by 0.3 eV on average, and was up to about 1 eV too narrow in ionic ones."], "caution": "Some of these results are doubtful; see the notes after them.", "structure": {"cell": {"a": 6.34, "b": 4.231, "c": 8.609, "beta": 93.41}, "sites": [["Ca", "2e", 0.1638, 0.25, 0.3515], ["Ca", "2e", 0.2445, 0.25, 0.9147], ["Zn", "2e", 0.512, 0.25, 0.6413], ["As", "2e", 0.7102, 0.25, 0.3816], ["P", "2e", 0.7599, 0.25, 0.8625]], "relaxed_in": "r²SCAN", "starting_structure": "a calculated one from the Alexandria database"}, "values": {"refractive_index_at_long_wavelengths": 2.96, "electronic_permittivity": 8.79, "refractive_index_at_589_nm": 3.59, "refractive_index_at_589_nm_by_polarisation": {"at 17° from a": 3.38, "at 20° from c": 3.56, "along b": 3.81}, "birefringence_at_long_wavelengths": 0.148, "birefringence_at_589_nm": 0.435, "abbe_number": null, "onset_of_direct_absorption_at_1_per_μm_eV": 2.05, "onset_above_band_gap_eV": 0.92, "onset_of_direct_absorption_at_10_per_μm_eV": 2.33, "direct_absorption_at_589_nm_per_μm": 1.3, "efficiency_of_an_ideal_solar_cell_0.5_μm_thick_by_direct_absorption_percent": 15.1}, "ground_state": {"method": "r²SCAN", "program": "dft", "energy_above_hull_meV_per_atom": 56, "magnetic_order": "none"}, "notes_on_the_results": {"notes": ["Every transition is moved up by 0.35 eV, which makes the least direct gap 1.14 eV, as in HSE06. That is also its band gap.", "The transition across r²SCAN's least direct gap, at Γ, is forbidden or nearly so: its Kane energy 2|p|²/m is under 0.01 eV. The first transition at that point whose mean Kane energy is 1 eV or more lies 1.15 eV higher.", "Direct absorption that is under 1 per μm, but can still matter in a thick piece, begins at the least direct gap of 1.14 eV.", "Some polarisation reaches 1 per μm at 1.90 eV, and at 2.13 eV all of them do, a spread of 0.23 eV. The first polarisation lies along b and the last at 39° from a, 90° apart.", "Up to 8 eV, the mean ε₂, smoothed by 0.1 eV, has a peak of 15 at 4.0 eV.", "Light of 589 nm lies above the direct gap, so the index there is the real part of a complex one, which we haven't tested and which can change fast with the wavelength. The mean index rises by 0.2928 from 656 to 486 nm, for an Abbe number of 8.9, which doesn't count, since the crystal absorbs at or near those wavelengths.", "Sunlight (AM1.5G) offers 42.9 mA/cm² above the band gap of 1.14 eV, of which a film 500 nm thick on a mirror, with no reflection at its front, absorbs 19.9. With only the radiative loss of a perfect absorber with that gap, a film's efficiency would be 15.1%.", "The remaining notes are on the crystal's structure and ground state.", "The crystal's relaxation moved far from the starting structure.", "At its size, the gap in r²SCAN is typically 20 to 40% too narrow, by our tests, and can be under half the real one."]}, "run_times": {"this_property": ["HSE06 single point with band energies (10 atoms, 80 k-points, bands at 2 k-points): 31 s on 16 vCPUs (Intel Xeon).", "r²SCAN single point with independent-particle optics (10 atoms, 140 k-points, 70-point k-mesh for the optics, 116 bands, k·p interpolation between the k-points): 1.8 min on 4 vCPUs (Intel Xeon).", "r²SCAN single point with independent-particle optics (10 atoms, 140 k-points, 1 k-point for the optics, 36 empty bands): 41 s on 4 vCPUs (Intel Xeon).", "Together these used 18 vCPU-minutes."]}}